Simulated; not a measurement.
{"material": "Fm-3m Pt(111) on P4/mmm TiAl(101)", "family": "joints between two conductors", "design": {"substrate": "TiAl", "film": "Pt", "fit": 1}, "method": "One abrupt interface between two stoichiometric slabs in vacuum, at 0 K, with the film strained to the substrate. Indices are on the axes of each space group's standard setting. Each crystal was relaxed beforehand in r²SCAN+rVV10 in VASP. The learned potential PET-MAD ranked its faces and endings, and with D3 chose the arrangement, and but for magnetic metals and some other magnets set the film's thinning and inner displacements and each slab's far face, which DFT holds as they are. r²SCAN+rVV10 in our DFT code (PAW, 480 eV, dipole correction) relaxed up to 6 Å on each side of the interface, and the same atoms of each slab alone, for up to three pairs of endings. The values are those of the pair with the highest work of separation less the cost of its two cuts, which is the potential's less what the bare slabs gain in DFT.", "check_against_measurements": {"summary": "The works were compared with published values for 30 pairs. The 6 pairs of solid elements, whose values rest on estimated surface energies, were 0.27 J/m² off (root mean square), but the 24 of a metal on a carbide, nitride or boride, mostly measured as liquid drops and then raised by 28% (the median by which the solid metals' calculated surface energies exceed their liquids' measured surface tensions), were 1.3 J/m² too high on average, and their differences hardly beat predicting none (1.15 against 1.26 J/m²). The work functions of 41 faces, nearly all of elements, were 0.31 eV off, and 0.11 eV too low on average. Works between other compounds, and the distance, are unchecked. About a fifth of the library was added after this comparison: most of its magnets, ordered alloys and semimetals, every crystal of over 24 atoms, and those with Pr, Nd or a noble gas.", "properties": {"work of separation": {"bar": "missed, with an error in a change of 1.18 J/m², against a bar of 0.45 and 1.44 for predicting no change", "least_change_taken_as_resolved": "1.45 J/m²"}, "contact potential": {"bar": "missed, with an error in a change of 0.41 eV, against a bar of 0.30 and 0.82 for predicting no change", "least_change_taken_as_resolved": "0.45 eV"}}}, "warnings": ["Nothing tests how far the two crystals would react in time, or whether this interface could be grown. Other faces, endings or oxygen contents can give very different values."], "substrate": {"formula": "TiAl", "space_group": "P4/mmm", "lattice_lengths_A": [2.806, 2.806, 4.061], "face": "(101)", "cells_in_the_ending": 1, "outer_planes_before_relaxing": "TiAl, TiAl at 2.3 Å", "on_the_relaxed_bare_face": "each element's outermost atom lies at a depth of 0.0 Å for Al and 0.1 Å for Ti", "bare_work_function_eV": 4.4}, "film": {"formula": "Pt", "space_group": "Fm-3m", "lattice_lengths_A": [3.935, 3.935, 3.935], "face": "(111)", "cells_in_the_ending": 1, "outer_planes_before_relaxing": "Pt, Pt at 2.3 Å", "note": "The lattice lengths are the unstrained crystal's, and the bare levels the strained film's.", "bare_work_function_eV": 5.79}, "fit": "4 cells of Pt(111) on 2 of TiAl(101), with [1-10] along [010], in 27.7 Å² and 44 atoms; the film is strained by +2.4% and +0.8% in the plane and −2.0% along its normal", "values": {"work_of_separation_J_per_m2": 5.95, "shortest_distance_across_A": 2.58, "contact_potential_eV": 1.4}, "standard_errors": {}, "definitions": {"work_of_separation_J_per_m2": "The energy to part the interface into two relaxed slabs, with the film still strained.", "shortest_distance_across_A": "The shortest distance between an atom of the substrate and one of the film.", "contact_potential_eV": "The film's work function less the substrate's, on the bare faces that join."}, "search": ["the learned potential PET-MAD, with D3's dispersion, relaxed 32 placings, and has a work of separation of 6.03 J/m² for this one", "TiAl ends, before relaxing and in one cell of its face, in TiAl, TiAl at 2.3 Å", "TiAl's (101) is (111) on the fcc-like axes that are often used for it"], "other_endings": [], "bonding": "shortest distance across 2.58 Å (Pt–Al, the film's atom first); contacts within 1.17 times their covalent radii and 0.7 Å of both atoms' shortest: Pt–Al 21.7 per nm² at 2.58–2.59 Å, Pt–Ti 21.7 per nm² at 2.64–2.68 Å", "structure": {"cell_A": [[-5.612, 0.0, 0.0], [-2.806, -4.936, 0.0], [0.0, 0.0, 35.84]], "symbols": "Ti Al Ti Al Ti Al Ti Al Ti Al Ti Al Ti Al Ti Al Ti Al Ti Al Pt Pt Pt Pt Pt Pt Pt Pt Pt Pt Pt Pt Pt Pt Pt Pt Pt Pt Pt Pt Pt Pt Pt Pt", "substrate_atoms": 20, "positions_from_the_learned_potential_A": [[-5.61, -1.43, 6.79], [-4.21, -3.88, 6.67], [-5.61, -4.78, 9.07], [-4.21, -2.31, 9.04], [-5.61, -3.19, 11.36], [-4.21, -0.72, 11.36], [-5.61, -1.6, 13.64], [-4.21, -4.06, 13.64], [-5.61, -4.89, 15.9], [-4.21, -2.42, 15.98], [-2.81, -1.43, 6.79], [-7.02, -3.88, 6.67], [-2.81, -4.78, 9.07], [-1.4, -2.31, 9.04], [-2.81, -3.19, 11.36], [-1.4, -0.72, 11.36], [-2.81, -1.6, 13.64], [-7.02, -4.06, 13.64], [-2.81, -4.89, 15.9], [-1.41, -2.42, 15.97], [-7.01, -4.06, 29.17], [-2.8, -4.89, 26.93], [-5.61, -3.25, 24.73], [-7.02, -4.09, 22.53], [-2.81, -4.91, 20.29], [-4.21, -0.79, 17.97], [-4.2, -4.06, 29.17], [-5.61, -4.89, 26.93], [-2.81, -3.25, 24.73], [-4.21, -4.09, 22.53], [-5.62, -4.91, 20.29], [-1.41, -0.79, 17.97], [-5.61, -1.59, 29.17], [-1.4, -2.42, 26.93], [-4.21, -0.79, 24.73], [-5.61, -1.62, 22.53], [-1.41, -2.45, 20.28], [-5.62, -3.27, 17.95], [-2.8, -1.59, 29.17], [-4.21, -2.42, 26.93], [-1.4, -0.79, 24.73], [-2.81, -1.62, 22.53], [-4.21, -2.45, 20.28], [-2.81, -3.27, 17.95]], "relaxed_positions_A": [[-5.61, -1.43, 6.79], [-4.21, -3.88, 6.67], [-5.61, -4.78, 9.07], [-4.21, -2.31, 9.04], [-5.61, -3.19, 11.36], [-4.21, -0.72, 11.36], [-5.61, -1.62, 13.66], [-4.21, -4.08, 13.66], [-5.61, -4.9, 15.91], [-4.21, -2.44, 16.01], [-2.81, -1.43, 6.79], [-7.02, -3.88, 6.67], [-2.81, -4.78, 9.07], [-1.4, -2.31, 9.04], [-2.81, -3.19, 11.36], [-1.4, -0.72, 11.36], [-2.81, -1.62, 13.66], [-7.02, -4.08, 13.66], [-2.81, -4.9, 15.91], [-1.4, -2.44, 16.01], [-7.0, -4.05, 29.2], [-2.79, -4.88, 26.96], [-5.6, -3.25, 24.76], [-7.02, -4.09, 22.56], [-2.82, -4.93, 20.33], [-4.22, -0.82, 18.01], [-4.19, -4.05, 29.2], [-5.6, -4.88, 26.96], [-2.8, -3.25, 24.76], [-4.22, -4.09, 22.56], [-5.62, -4.93, 20.33], [-1.41, -0.82, 18.01], [-5.6, -1.59, 29.2], [-1.39, -2.42, 26.96], [-4.2, -0.78, 24.76], [-5.62, -1.62, 22.56], [-1.42, -2.47, 20.32], [-5.62, -3.3, 18.0], [-2.79, -1.59, 29.2], [-4.2, -2.42, 26.96], [-1.39, -0.78, 24.76], [-2.81, -1.62, 22.56], [-4.22, -2.47, 20.32], [-2.81, -3.3, 18.0]], "largest_force_eV_per_A": 0.011}, "run_times": ["structure search with the learned potential PET-MAD and D3 (44 atoms): 84 s on 16 vCPUs (AMD EPYC).", "r²SCAN+rVV10 relaxation of a slab in our DFT code, 3 runs (20 to 44 atoms): 25 to 144 s each on 16 vCPUs (AMD EPYC, Intel Xeon).", "r²SCAN+rVV10 single point of a slab in our DFT code, 3 runs (20 to 44 atoms): 14 to 118 s each on 16 vCPUs (AMD EPYC)."]}